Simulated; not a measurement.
{"formula": "PuBrCl", "space_group": "P3m1", "property": "one free layer's structure and bands, and the energy to peel it off the crystal", "method": {"name": "r²SCAN+rVV10", "program": "dft", "known_error": "Layers with moments or a Hubbard U are all but untested against measurement, and in our tests of r²SCAN+rVV10 on others its exfoliation energies lay within the wide scatter of measurements for three crystals and 35% under the one measurement for a fourth, and of gapless layers only graphene has been compared, whose work function it put 0.3 eV too low."}, "notes": ["The layer is polar, so its work functions are for its lower face and then its upper one, by the heights in its structure.", "The layer's values leave out spin–orbit coupling.", "The free layer keeps the order of spins that it has within the crystal, and no other was tried.", "Without a Hubbard U, r²SCAN can turn an insulating oxide or halide with moments into a metal, so the real layer may have a gap.", "With f moments and little or no gap, the free layer can settle with other f orbitals filled than the crystal has, which isn't checked directly, and which probably made an exfoliation energy about 75% too large in one test.", "The shortest contact between the crystal's layers is Br–Cl.", "The layer was relaxed with about 14 Å of vacuum between its images, keeping its symmetry, and wasn't tested for distortions or unstable vibrations. Its cell is converged to about 0.3% by its stress, with any steps made between relaxations in fixed cells.", "The space group and the ground state are the bulk crystal's, as are the sizes of the errors in the later notes, though their warnings about the method hold for the layer too.", "The remaining notes are on the crystal's structure and ground state.", "A partly filled 5f shell has several states in r²SCAN, and a calculation can end in one that is up to 0.1 eV per atom above the lowest, with another gap and another ranking of the magnetic orders. In our tests, r²SCAN's volumes for metals with moments on plutonium ran from 6% too small to 10% too large. In our tests, r²SCAN put plutonium's dihalides, Pu₂Cl₅ and Pu₂Br₅ 50 to 150 meV per atom below mixtures of the metal and the trihalide. That is doubtful, since a study of the phase diagram of Pu and PuCl₃ found no lower chloride (Los Alamos report LADC-5728).", "The ground state's moments on plutonium are the spins alone, without the orbital moments that spin–orbit coupling brings. The real moments on plutonium, and their order, may be quite different, and in many such metals they vanish.", "DFT can miss strong correlation in the 5f bands of plutonium, so the real states at the Fermi level may be quite different.", "Without a U, r²SCAN+rVV10 can turn an insulating oxide or halide with moments into a metal.", "r²SCAN+rVV10 can give a metal moments that are too large, or that the real one lacks, and can choose the wrong order."], "caution": "The crystal's structure or ground state is in some doubt; see the notes after the results.", "structure": {"free_layer": {"layer_group_in_its_standard_setting": "p3m1", "cell": {"a": 3.848, "b": 3.848, "gamma": 120.0}, "columns": ["element", "x", "y", "height_Å", "moment_within_its_sphere_μB"], "atoms": [["Pu", 0.0, 0.0, -0.102, 5.15], ["Br", 0.6667, 0.3333, 1.837, -0.02], ["Cl", 0.3333, 0.6667, -1.837, 0.0]], "relaxed_in": "r²SCAN+rVV10"}, "bulk_crystal": {"cell": {"a": 3.848, "c": 6.657}, "sites": [["Pu", "1a", 0, 0, 0], ["Br", "1b", "1/3", "2/3", 0.2904], ["Cl", "1c", "2/3", "1/3", 0.7398]], "relaxed_in": "r²SCAN+rVV10", "starting_structure": "a calculated one from the Alexandria database"}}, "values": {"exfoliation_energy_meV_per_Å2": 14.5, "exfoliation_energy_meV_per_atom": 62, "layer_band_gap_eV": 0.0, "layer_states_at_fermi_level_per_eV_per_atom": null, "layer_gap_of_one_spin_eV": 4.54, "layer_work_function_eV": [4.34, 4.27], "layer_step_in_vacuum_level_eV": 0.07, "layer_magnetic_order": "ferromagnetic", "layer_net_moment_μB_per_formula_unit": 6.0, "layer_thickness_between_outermost_nuclei_Å": 3.67, "layer_strain_when_freed_percent": 0.0, "layer_spacing_in_the_crystal_Å": 6.66, "shortest_contact_between_layers_Å": 3.73}, "ground_state": {"method": "r²SCAN+rVV10", "program": "dft", "energy_above_hull_meV_per_atom": 105, "magnetic_order": "ferromagnetic", "kind_of_order_is_decided_in_this_method": false}, "notes_on_the_results": {"notes": ["No value is given for the layer's states at the Fermi level, since the states vary too steeply with energy there for an average to describe them.", "The layer is a half-metal, whose Fermi level lies in the gap of one spin.", "The remaining notes are on the crystal's structure and ground state.", "The magnetic order is undecided, since the lowest states are too close to rank with confidence."]}, "run_times": {"this_property": ["r²SCAN+rVV10 single point, 4 runs (3 atoms, 2,250 k-points, spin-polarised): 38 s to 3.7 min each on 16 vCPUs (Intel Xeon), summing to 8.1 min.", "r²SCAN+rVV10 single point, 2 runs (3 atoms, 225 k-points, spin-polarised, cell with vacuum): 67 to 71 s each on 4 vCPUs (Intel Xeon).", "r²SCAN+rVV10 relaxation in a fixed cell (3 atoms, 225 k-points, spin-polarised, cell with vacuum, 4 steps): 32 s on 16 vCPUs (Intel Xeon).", "r²SCAN+rVV10 single point with band energies (3 atoms, 225 k-points, bands at 115 k-points, spin-polarised, cell with vacuum): 27 s on 16 vCPUs (Intel Xeon).", "r²SCAN+rVV10 single point with band energies (3 atoms, 225 k-points, bands at 29 k-points, spin-polarised, cell with vacuum): 85 s on 4 vCPUs (Intel Xeon).", "Together these used 2.7 vCPU-hours."]}}